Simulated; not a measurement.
{"formula": "Na3Tm2BiTe6", "space_group": "C2/m", "property": "refractive index and optical absorption", "method": {"name": "r²SCAN+rVV10 by independent particles, moved to HSE06's gap, without excitons, local fields, phonons or spin–orbit coupling", "program": "Our DFT code (and our DFT code for the ground state's spin–orbit coupling)", "known_error": "We have no test with 4f electrons held in the core, and in our tests on 54 other crystals with direct gaps over 1.2 eV, it missed the refractive index measured below the gap by 3% on average."}, "notes": ["If p, d or f levels of Bi and Te form a band edge, spin–orbit coupling mixes them, which can brighten a weak or forbidden transition, though not one that parity forbids, and can shrink the spread between polarisations. The 4f electrons of Tm are held in the core, so every transition from or to them is missing, and the real crystal can absorb light below these onsets.", "The onsets share the error of HSE06's gap. In our tests on 56 compounds of Tl, Pb or Bi, HSE06 without spin–orbit coupling missed the measured gap by 0.5 eV on average, and was usually too wide.", "Coordinates of k are in the reciprocal axes of the conventional cell.", "The remaining notes are on the crystal's structure and ground state.", "Tm is calculated as trivalent, with its 4f electrons held in the core, so their moment and levels are left out. Its PAW file is pslibrary's, regenerated with an added f projector that was set by agreement with VASP.", "Tm's empty 4f level may really lie below the conduction band, and narrow the gap.", "Without spin–orbit coupling, the gap in r²SCAN+rVV10 of a compound of Pb, Bi or Po can be far wider than the real one, as it is in PbTe and Bi₂Te₃.", "With spin–orbit coupling a gap in r²SCAN+rVV10 is usually too narrow, so it needn't be nearer the real one than the gap without."], "structure": {"cell": {"a": 7.605, "b": 13.174, "c": 7.847, "beta": 108.85}, "sites": [["Na", "2a", 0, 0, 0], ["Na", "4g", 0, 0.3391, 0], ["Tm", "4h", 0, 0.1675, 0.5], ["Bi", "2d", 0, 0.5, 0.5], ["Te", "4i", 0.2366, 0, 0.7327], ["Te", "8j", 0.2487, 0.3298, 0.7347]], "relaxed_in": "r²SCAN+rVV10", "starting_structure": "a calculated one from the Alexandria database"}, "values": {"refractive_index_at_long_wavelengths": 2.85, "electronic_permittivity": 8.12, "refractive_index_at_589_nm": 3.25, "refractive_index_at_589_nm_by_polarisation": {"perpendicular to the ab plane": 3.02, "along b": 3.36, "along a": 3.37}, "birefringence_at_long_wavelengths": 0.208, "birefringence_at_589_nm": 0.347, "abbe_number": 5.0, "onset_of_direct_absorption_at_1_per_μm_eV": 2.81, "onset_above_band_gap_eV": 0.21, "onset_of_direct_absorption_at_10_per_μm_eV": 2.93, "direct_absorption_at_589_nm_per_μm": 0, "efficiency_of_an_ideal_solar_cell_0.5_μm_thick_by_direct_absorption_percent": 6.4}, "ground_state": {"method": "r²SCAN+rVV10", "program": "Our DFT code, and our DFT code for spin–orbit coupling", "energy_above_hull_meV_per_atom": 5, "magnetic_order_without_4f_moments": "none"}, "notes_on_the_results": {"notes": ["Every transition is moved up by 0.33 eV, which makes the least direct gap 2.77 eV, as in HSE06. The band gap in HSE06 is 2.60 eV, and without phonons nothing is absorbed between the two.", "The transition across r²SCAN+rVV10's least direct gap, at the zone-boundary point k = (0, 1, 0), is forbidden or nearly so: its Kane energy 2|p|²/m is under 0.01 eV. The first transition at that point whose mean Kane energy is 1 eV or more lies 0.43 eV higher.", "Some polarisation reaches 1 per μm at 2.79 eV, and at 2.91 eV all of them do, a spread of 0.12 eV. The first polarisation lies along b and the last at 8° from c, 90° apart.", "Up to 10 eV, the mean ε₂, smoothed by 0.1 eV, has a peak of 22 at 3.7 eV.", "The mean indices, the absorption, its onsets and the efficiency are from n and k averaged over the three principal polarisations, whose permittivities are the eigenvalues of the complex tensor. The electronic permittivity is the mean of those eigenvalues in the static limit, and so needn't be the mean index squared.", "Sunlight (AM1.5G) offers 5.0 mA/cm² above the band gap of 2.60 eV, of which a film 500 nm thick on a mirror, with no reflection at its front, absorbs 3.0 by direct transitions. With only the radiative loss of a perfect absorber with that gap, a film's efficiency would be 6.4%.", "Spin–orbit coupling, which is left out, narrows the least direct gap by an estimated 0.93 eV, and may move the onsets by as much. The absorption at 589 nm could then be much stronger. The Abbe number would be lower, with the edge so near to blue light. A solar cell's efficiency could be far from this one. That estimate is from r²SCAN's gaps with and without the coupling, in our DFT code.", "The remaining notes are on the crystal's structure and ground state.", "The earlier builds can't add it with PAW files that hold 4f electrons in the core. The two runs' gaps are 1.46 eV with the coupling and 2.24 eV without it, and the gap that is given adds that change to the ground state's own."]}, "run_times": {"this_property": ["Our DFT code, HSE06 single point with band energies (12 atoms, 3×3×3 k-mesh, bands at 7 k-points): 96 s on 16 vCPUs (AMD EPYC).", "Our DFT code, r²SCAN+rVV10 single point with independent-particle optics (12 atoms, 60 k-points, 155 bands, k·p interpolation between the k-points): 3.4 min on 4 vCPUs (Intel Xeon).", "Our DFT code, r²SCAN+rVV10 single point with independent-particle optics (12 atoms, 60 k-points, 1 k-point for the optics, 34 empty bands): 80 s on 4 vCPUs (Intel Xeon).", "Together these used 44 vCPU-minutes."]}}